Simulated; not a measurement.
{"formula": "WMoSe4", "space_group": "P-6m2", "property": "a calculation that gave no result", "of": {"calculation": "the study of a defect in HSE06", "settings": {"put": "Re", "on": "W"}}, "method": {"name": "the study of a defect in HSE06, for the crystal as relaxed in r²SCAN+rVV10", "program": "VASP 6.6.1"}, "caution": "The crystal's structure or ground state is in some doubt; see the notes after the results.", "structure": {"cell": {"a": 3.302, "c": 13.122}, "sites": [["W", "1a", 0, 0, 0], ["Mo", "1d", "1/3", "2/3", 0.5], ["Se", "2g", 0, 0, 0.3736], ["Se", "2h", "1/3", "2/3", 0.1269]], "relaxed_in": "r²SCAN+rVV10", "starting_structure": "a calculated one from the Alexandria database"}, "ground_state": {"method": "r²SCAN+rVV10", "program": "our DFT code", "energy_above_hull_meV_per_atom": 1, "magnetic_order": "none"}, "notes_on_the_results": {"notes": ["Not enough of the hybrid's runs finished soundly to give an energy.", "The remaining notes are on the crystal's structure and ground state.", "At its size, the gap in r²SCAN+rVV10 is typically 20 to 40% too narrow, by our tests, and can be under half the real one."]}, "run_times": {"this_calculation": ["Our DFT code, r²SCAN single point, 2 runs (6 atoms): 7 s (98 k-points) and 10 s (363 k-points) on 4 vCPUs (AMD EPYC).", "Our DFT code, r²SCAN single point with band energies, 3 runs (6 atoms): from 7 s (98 k-points, bands at 70 k-points) to 16 s (98 k-points, bands at 18 k-points) on 4 vCPUs, summing to 30 s.", "Our DFT code, HSE06 single point with band energies (6 atoms, 128 k-points, bands at 2 k-points): 35 s on 16 vCPUs (AMD EPYC).", "Our DFT code, r²SCAN DFPT Γ-point phonons, permittivity and Born charges with their ground state (6 atoms, 300 k-points, further k-points of its own for the field's response): 34 s on 16 vCPUs (AMD EPYC).", "pydefect, finite-size charge corrections, 15 runs: 2 to 3 s each on 4 vCPUs (AMD EPYC), summing to 38 s."]}}